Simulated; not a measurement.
{"formula": "Rb2MgSnCl6", "space_group": "Fm-3m", "property": "effective masses", "method": {"name": "r²SCAN+rVV10 without spin–orbit coupling or phonons, as the bare bands' conductivity masses, averaged over each edge's carriers at 300 K", "program": "The DFT code and BoltzTraP2 26.3.1", "known_error": "In our tests against HSE06 with spin–orbit coupling, r²SCAN's mean masses were 8% off for the electrons of 12 semiconductors and 13% off for the holes of nine, which were mostly too light."}, "notes": ["The distance to the next band is the least at one k-point, among the states within 0.1 eV of the edge.", "Spin–orbit coupling on its heavy atoms can change the masses markedly.", "The remaining notes are on the crystal's structure and ground state.", "The gap of a halide in r²SCAN+rVV10 is typically 25 to 35% too narrow, by our tests."], "values": {"electron_mass_mₑ": 0.48, "electron_density_of_states_mass_mₑ": 1.2, "effective_density_of_conduction_states_at_300_K_per_cm3": 3.5e+19, "conduction_bottom_at": "L", "distance_to_the_next_conduction_band_eV": 1.15, "hole_mass_mₑ": 1.5, "hole_density_of_states_mass_mₑ": 7.0, "effective_density_of_valence_states_at_300_K_per_cm3": 4.7e+20, "valence_top_at": "W", "distance_to_the_next_valence_band_eV": 1.4}, "structure": {"cell": {"a": 10.478}, "sites": [["Rb", "8c", 0.25, 0.25, 0.25], ["Mg", "4a", 0, 0, 0], ["Sn", "4b", 0.5, 0.5, 0.5], ["Cl", "24e", 0.2365, 0, 0]], "relaxed_in": "r²SCAN+rVV10", "starting_structure": "a calculated one from the Open Quantum Materials Database"}, "ground_state": {"method": "r²SCAN+rVV10", "program": "dft", "energy_above_hull_meV_per_atom": 45, "magnetic_order": "none"}, "run_times": {"this_property": ["r²SCAN+rVV10 single point with band energies, 2 runs (10 atoms, 3×3×3 k-mesh): 7 s (bands at 8 k-points) and 8 s (bands at 16 k-points) on 4 vCPUs (Intel Xeon).", "r²SCAN+rVV10 single point with band energies, 4 runs (10 atoms, 3×3×3 k-mesh): from 7 s (bands at 95 k-points) to 30 s (bands at 320 k-points) on 16 vCPUs (Intel Xeon), summing to 80 s.", "BoltzTraP2, band interpolation and Boltzmann transport (10 atoms, 4 bands, 309 irreducible k-points): 8 s on 4 vCPUs (AMD EPYC).", "Together these used 23 vCPU-minutes."]}}